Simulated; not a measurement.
{"formula": "CuPtAsO6", "space_group": "P-31c", "property": "relaxed structure and formation energy", "method": {"name": "r²SCAN", "program": "our DFT code", "known_error": "On oxides and halides in our tests, it missed measured formation enthalpies by 0.07 eV per atom and volumes by 1% on average. Its competing phases and elements may have used any of our builds. Put on one zero, their energies agreed within 0.13 meV per atom in nine of ten, but about one magnetic run in fifty ended in another state."}, "notes": ["A learned potential took the relaxation's first steps, and DFT finished it. No distortion of lower symmetry was looked for, except any that an order of spins or orbitals brings, so the crystal may be unstable against one.", "The values with spin–orbit coupling rest on a further run, with no atom moved and the spins started along c. All the others leave it out. In our tests on six compounds, our DFT code and VASP differed by 0.01 eV per atom on average in the coupling's effect on the formation energy.", "The hull is built from a list of measured and predicted phases of these elements, in the same method. Most of those were relaxed by a learned potential and then loosely by DFT, which in a few left the potential's cell as it was.", "In our tests the cohesive energies of 22 transition metals missed by 0.4 eV per atom on average, and a compound carries its elements' errors in proportion.", "The states at the Fermi level are averaged over about 0.1 eV.", "The formation energy is relative to fcc Cu, fcc Pt, black As (not its usual form) and O₂ molecules.", "Our list of phases has no other structure of this formula, so none was compared.", "r²SCAN binds monovalent Cu in oxides too weakly against divalent Cu and the metal, by about 0.1 eV for each Cu atom in our test against measurement. So it makes Cu₂O unstable against CuO and Cu, though the real one is stable.", "Without a U, r²SCAN can turn an insulating oxide or halide with moments into a metal.", "r²SCAN can give a metal moments that are too large, or that the real one lacks, and can choose the wrong order."], "structure": {"cell": {"a": 4.958, "c": 8.57}, "sites": [["Cu", "2b", 0, 0, 0], ["Pt", "2c", "1/3", "2/3", 0.25], ["As", "2d", "2/3", "1/3", 0.25], ["O", "12i", 0.0204, 0.3615, 0.6304]], "relaxed_in": "r²SCAN", "before_relaxation": {"source": "a calculated one from the Alexandria database", "space_group": "P-31c", "cell": {"a": 5.045, "c": 8.766}, "sites": [["Cu", "2b", 0, 0, 0], ["Pt", "2c", "1/3", "2/3", 0.25], ["As", "2d", "2/3", "1/3", 0.25], ["O", "12i", 0.018, 0.3631, 0.6308]]}}, "values": {"formation_energy_eV_per_atom": -0.821, "energy_above_hull_meV_per_atom": 68, "cohesive_energy_eV_per_atom": 4.1, "band_gap_eV": 0.0, "states_at_fermi_level_per_eV_per_atom": 0.33, "unenhanced_sommerfeld_coefficient_mJ_per_K2_per_mol_of_atoms": 0.77, "density_g_per_cm3": 7.82, "volume_Å3_per_atom": 10.14, "magnetic_order": "ferromagnetic", "kind_of_order_is_decided_in_this_method": true, "net_moment_μB_per_formula_unit": 2.0, "formation_energy_with_spin_orbit_eV_per_atom": -0.831, "band_gap_with_spin_orbit_eV": 0.0, "states_at_fermi_level_with_spin_orbit_per_eV_per_atom": 0.39, "dimensions_of_bonding": 3, "is_polar": false, "nearest_neighbours_Å": {"As–O": 1.84, "Pt–O": 1.98, "Cu–O": 2.07}, "neighbours": {"Cu": "6 O at 2.07 Å [CuO₆ octahedron, angles 86 to 94°]", "Pt": "6 O at 1.98 Å [PtO₆ octahedron, angles 79 to 96°]", "As": "6 O at 1.84 Å [AsO₆ octahedron]", "O": "1 As at 1.84 Å, 1 Pt at 1.98 Å and 1 Cu at 2.07 Å"}, "shortest_distances_of_other_pairs_Å": {"Cu–Pt": 3.58}, "lowest_mixture_of_other_formulas": [{"formula": "Cu3(AsO4)2", "space_group": "P-1", "share_of_atoms": 0.361, "formation_energy_eV_per_atom": -1.077, "structure_is_from": "the Materials Project"}, {"formula": "PtO2", "space_group": "Pnnm", "share_of_atoms": 0.333, "formation_energy_eV_per_atom": -0.625, "structure_is_from": "the Materials Project"}, {"formula": "CuAs2O6", "space_group": "C2/m", "share_of_atoms": 0.25, "formation_energy_eV_per_atom": -1.157, "structure_is_from": "Alexandria"}, {"formula": "O2", "space_group": "C2/m", "share_of_atoms": 0.056, "formation_energy_eV_per_atom": -0.028, "structure_is_from": "the Materials Project"}], "energy_above_that_mixture_meV_per_atom": 68}, "notes_on_the_results": {"notes": ["Through its 6 O, Cu shares corners with 6 Pt and 6 As. Through its 6 O, Pt shares edges with 3 As, and corners with 6 Cu. Through its 6 O, As shares edges with 3 Pt, and corners with 6 Cu."]}, "run_times": {"relaxation_and_ground_state": ["The learned potential PET-MAD, first guess at the structure, which DFT may not use (18 atoms): 11 s on 4 vCPUs (AMD EPYC).", "Our DFT code, r²SCAN single point, 7 runs (18 atoms): from 13 s (196 k-points, light settings) to 36 s (196 k-points, spin-polarised, light settings) on 4 vCPUs (AMD EPYC), summing to 2.5 min.", "Our DFT code, r²SCAN single point, 10 runs (spin-polarised): from 11 s (18 atoms, 144 k-points, light settings) to 52 s (36 atoms, 96 k-points, light settings) on 16 vCPUs (AMD EPYC), summing to 4.1 min.", "Our DFT code, r²SCAN relaxation, 2 runs (18 atoms, 320 k-points, spin-polarised, 6 steps): 18 to 30 s each on 16 vCPUs (AMD EPYC).", "Our DFT code, r²SCAN single point with band energies, 3 runs (18 atoms, 600 k-points, spin-polarised): from 13 s (bands at 12 k-points) to 23 s (bands at 36 k-points) on 16 vCPUs (AMD EPYC), summing to 59 s.", "Our DFT code, r²SCAN single point with density of states (18 atoms, 144 k-points, 1,152-point k-mesh for the density of states, spin-polarised): 27 s on 16 vCPUs (AMD EPYC).", "Our DFT code, r²SCAN+SOC single point with density of states (18 atoms, 144 k-points, 1,152-point k-mesh for the density of states): 3.0 min on 16 vCPUs (AMD EPYC).", "Together these used 2.7 vCPU-hours."]}}